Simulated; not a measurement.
{"material": "rutile TiO₂ with 2 Ce for Ti in 8 formula units, with its cations in a quasi-random order, stress-free", "wanted": "its permittivity, soft modes and gap, as a capacitor's dielectric", "series": ["rutile TiO₂ with 2 M for Ti in 8 formula units, with its cations in a quasi-random order, stress-free: M changes", "rutile TiO₂ with n times 1 Ce for Ti, with its cations in a quasi-random order, stress-free: the share changes"], "method": "Plane-wave PAW DFT in VASP 6.6.1 (a patched build, r10), at 0 K and without spin, in a neutral periodic cell, Ti₆Ce₂O₁₆. It has a cutoff of 600 eV, mostly the GW potentials, a correction for Pulay stress, and 16 k-points, moved a quarter of a step off Γ. Its cations' order is the one in that cell whose pair correlations are nearest to a random alloy's. The learned potential PET-MAD searched for distortions from 34 shaken starts, and PBEsol relaxed its lowest minimum. As the cell repeats, its added Ce atoms form endless rows of sites under 4.7 Å apart. Each functional relaxed the atoms and the lattice itself, and went on downhill wherever a vibration at Γ was unstable, alone or with a strain, whose stiffness was taken from the learned potential. So only distortions with this cell's period were tried. Force constants are by central differences: along all 69 directions in PBEsol, and along the soft and polar ones (17 in r²SCAN+rVV10 and 19 in the LDA) in the others, with PBEsol's between the rest. Optical permittivities and Born charges are by perturbation theory, which VASP doesn't have for meta-GGAs. So each permittivity that is labelled r²SCAN+rVV10 has that functional's structure and forces, but PBEsol's optical part and Born charges on that structure. For fields of 1 MV/cm, the atoms are relaxed at fixed strain under the field's forces on their zero-field Born charges, with the symmetry that the field leaves. Gaps are on a finer mesh through Γ. A hybrid's is for the r²SCAN+rVV10 structure, as PBEsol's gap there plus the hybrid's change from it on a coarse mesh. The dielectric-dependent hybrid is PBE0 with its share of exact exchange set to 1 over PBEsol's mean optical permittivity there.", "definitions": "Permittivities are relative and at fixed strain, for one domain with classical ions at 0 K, and have no part from moving walls, hopping defects or carriers. a, b and c are the conventional axes of the ideal rutile structure, as this cell deforms them. Where it shears them, values along a, b and c are along the three perpendicular directions that lie nearest to them. A mean is a third of the trace. A numerical range is for every force constant being 0.1 eV/Å² stiffer or softer, and a permittivity is given as over a value where a direction that carries a dipole is too flat to resolve. The permittivity between two fields is the change in electric displacement over the change in field, each applied to the relaxed cell. An axis's soft mode is the lowest transverse vibration that gives at least a tenth of the ions' permittivity along it, or else the one that gives most. Where several give about a tenth, a slight change in the forces can change which that is. A negative frequency is an imaginary one. A polar distortion is one that allows a polarisation which the ions on their ideal sites wouldn't, and may be only a dopant's off-centring. Shifts are from the nearest ideal sites, less the anions' mean shift. Their polarisation has no part from the electrons, and includes that of the atoms that move around a dopant or vacancy, which isn't ferroelectricity. Space groups hold within 0.012 Å, and coordinations are Hoppe's effective ones. A cell's framework is the bonds of the cations on Ti's sites, up to 1.3 times each one's mean length. The cell counts as its phase while it keeps most of the ideal framework's bonds, gains few others, and keeps roughly its shape, so it may be tilted, distorted, or rebuilt around a dopant.", "known_errors": ["Against measurements, where the first method is judged by marks that were set beforehand. In these checks alone, a cell with any polar distortion counts as having a 1/ε of 0, since none of the measured crystals is ferroelectric.", "1/ε of rutile, anatase, SnO₂ and GeO₂ at room temperature, in r²SCAN+rVV10, PBEsol and the LDA: 7 values are off by a mean 27%, 31% and 21%, or with signs −23%, −31% and −19% (mark 20%). That misses.", "1/ε of rutile, titanates and BaZrO₃ under 50 K, in r²SCAN+rVV10, PBEsol and the LDA: 6 values are off by a mean 32%, 49% and 31%, or with signs −27%, −49% and −2.7% (mark 20%). That misses.", "1/ε between undoped oxides or their axes, in r²SCAN+rVV10, PBEsol and the LDA: 20 changes are off by 23%, 24% and 26% of their mean size (mark 50%); the sign is right in 20, 20 and 20 of 20 (mark 80%). That passes. Scored again afterwards, with each polar cell's own permittivity: 20 changes are off by 24%, 26% and 26% of their mean size; the sign is right in 20, 19 and 20 of 20.", "1/ε with doping or alloying, in rutile, perovskites and MgO, where Al in rutile has only a sign, in r²SCAN+rVV10, PBEsol and the LDA: 7 changes are off by 132%, 122% and 136% of their mean size (mark 50%); the sign is right in 8, 5 and 7 of 10 (mark 80%). That misses. Scored again afterwards, with each polar cell's own permittivity: 7 changes are off by 62%, 72% and 63% of their mean size; the sign is right in 8, 6 and 7 of 10.", "SrTiO₃'s permittivity between ±1 MV/cm at room temperature, from a fit that is probably extrapolated, and which of two directions in rutile a field lowers more, in r²SCAN+rVV10, PBEsol and the LDA: 1 value is off by 39%, 54% and 17%, or with signs 39%, 54% and 17% (mark 30%); the sign is right in 1, 1 and 1 of 1 (mark 100%). That misses.", "Undoped oxides' soft modes at room temperature, in r²SCAN+rVV10, PBEsol and the LDA: 11 values are off by a mean 17%, 27% and 15%, or with signs −14%, −27% and −9% (mark 15%). That misses.", "Undoped oxides' lattice constants at room temperature, in r²SCAN+rVV10, PBEsol and the LDA: 12 values are off by a mean 0.2%, 0.3% and 1.2%, or with signs −0.2%, −0.3% and −1.2% (mark 0.5%). That passes.", "Undoped oxides' optical permittivity, which for the first method is PBEsol's on its structure, in r²SCAN+rVV10, PBEsol and the LDA: 7 values are off by a mean 15%, 16% and 15%, or with signs 15%, 16% and 15% (mark 10%). That misses.", "Undoped oxides' gaps, mostly optical ones, in HSE06, the dielectric-dependent hybrid, r²SCAN+rVV10, PBEsol and the LDA: 18 values are off by a mean 8%, 6%, 29%, 42% and 40%, or with signs −2.6%, 3.0%, −29%, −42% and −40% (mark 10%); 11 changes are off by 38%, 20%, 38%, 48% and 43% of their mean size (mark 50%); the sign is right in 10, 11, 10, 9 and 10 of 11 (mark 80%). That passes.", "Undoped rutile TiO₂ is much too soft here. Its permittivity in r²SCAN+rVV10 is about 270 along a and 440 along c, against a measured 90 and 167 at room temperature, and 115 and 251 at 4 K (Samara and Peercy). So it probably turns polar too readily with strain or dopants. In PBEsol even the stress-free crystal distorts, by its vibration at (½, ½, ¼), which the real one doesn't.", "A ferroelectric cell's permittivity is that of one frozen domain. So a dopant or strain that makes it more polar can lower it here, and yet raise it at room temperature, by bringing the Curie point nearer. No such permittivity has a check against measurements.", "A finer k-mesh moved a soft mode's force constant by up to 0.1 eV/Å² in rutile, anatase and SrTiO₃, which is about 3% of a permittivity of 100, and 30% of one of 1,000. Equivalent axes can differ by as much. Four cases were repeated whole on finer meshes, which moved their gaps by under 1%.", "In the first 63 repeats in Quantum ESPRESSO, with other potentials, PBEsol's 1/ε differed by a median 3%. Soft crystals differed more: KTaO₃'s permittivity was about 330 here and 2,500 there, and BaO's 109 and 75.", "A doped cell is one arrangement, and not an average over them. So the arrangement, and the cell's shape, can decide the sign of a change, and of a trend with the share.", "The learned potential slightly favours polar forms. Of the first 135 cells that were searched again from another seed, two ended lower, by 1 and 4 meV per formula unit. "], "doubts": ["Some of these results are doubtful; see the notes after them."], "static_permittivity_along_a_b_c": {"r²SCAN+rVV10": [58.0, 71.8, 59.9], "PBEsol": [61.5, 71.5, 59.7], "LDA": [57.6, 67.2, 58.6]}, "mean_static_permittivity": {"r²SCAN+rVV10": 63.2, "PBEsol": 64.2, "LDA": 61.1}, "principal_static_permittivities": {"r²SCAN+rVV10": [54.1, 60.3, 75.2], "PBEsol": [57.3, 60.9, 74.5], "LDA": [53.5, 59.8, 70.0]}, "optical_permittivity_along_a_b_c": {"PBEsol on the r²SCAN+rVV10 structure": [6.84, 6.84, 8.15], "PBEsol": [6.66, 6.71, 8.04], "LDA": [7.05, 6.99, 8.3]}, "along b (the most polarisable axis in PBEsol)": {"static_permittivity's_numerical_range": {"r²SCAN+rVV10": [69.1, 74.9], "PBEsol": [68.4, 75.3], "LDA": [65.0, 69.6]}, "permittivity_between_fields_of_±1_MV_per_cm": {"r²SCAN+rVV10": 72.1, "PBEsol": 71.4, "LDA": 67.5}, "polarisation_gained_in_each_field_uC_per_cm2": {"r²SCAN+rVV10": [6.08, 6.52], "PBEsol": [6.02, 6.44], "LDA": [5.66, 6.11]}, "energy_stored_in_each_field_J_per_cm3": {"r²SCAN+rVV10": [3.0, 3.29], "PBEsol": [2.97, 3.25], "LDA": [2.8, 3.09]}}, "soft_mode_along_a_b_c_per_cm": {"r²SCAN+rVV10": [58, 142, 180], "PBEsol": [49, 56, 196], "LDA": [140, 140, 277]}, "its_share_of_the_ions'_permittivity": {"r²SCAN+rVV10": [0.12, 0.23, 0.21], "PBEsol": [0.22, 0.11, 0.1], "LDA": [0.17, 0.17, 0.18]}, "the_cell's_lowest_and_highest_optical_vibration_per_cm": {"PBEsol": [49, 771]}, "gap_eV": {"r²SCAN+rVV10": 1.88, "PBEsol": 1.66, "LDA": 1.67, "HSE06": 3.37, "dielectric-dependent hybrid": 2.94}, "dielectric-dependent_hybrid's_share_of_exact_exchange": 0.137, "space_group": {"r²SCAN+rVV10": "P1, with a polar distortion", "PBEsol": "P1, with a polar distortion", "LDA": "P1, with a polar distortion"}, "a_b_c_A": {"r²SCAN+rVV10": [4.76, 4.648, 3.112], "PBEsol": [4.757, 4.68, 3.102], "LDA": [4.718, 4.577, 3.08]}, "angles_deg": {"r²SCAN+rVV10": [90.0, 91.2, 90.0], "PBEsol": [89.7, 91.2, 90.0], "LDA": [90.0, 91.2, 90.1]}, "volume_per_formula_unit_A3": {"r²SCAN+rVV10": 34.42, "PBEsol": 34.51, "LDA": 33.25}, "mean_polar_shift_of_Ti_along_a_b_c_A": {"r²SCAN+rVV10": [0.053, 0.067, -0.026], "PBEsol": [0.052, 0.086, -0.02], "LDA": [0.052, 0.054, -0.021]}, "polarisation_of_the_ions'_shifts_by_formal_charges_uC_per_cm2": {"r²SCAN+rVV10": 9.2, "PBEsol": 6.2, "LDA": 11.8}, "what_explains_them_in_r²SCAN+rVV10": {"by_element": {"Ti": {"mean_bond_A": 1.945, "shortest_bond_A": 1.826, "coordination": 5.4, "largest_shift_A": 0.28, "mean_PBEsol_born_charge_along_a_b_c_e": [5.56, 5.61, 6.91]}, "Ce": {"mean_bond_A": 2.213, "shortest_bond_A": 2.135, "coordination": 5.6, "largest_shift_A": 0.53, "mean_PBEsol_born_charge_along_a_b_c_e": [5.78, 5.62, 6.85]}, "O": {"largest_shift_A": 0.46, "mean_PBEsol_born_charge_along_a_b_c_e": [-2.81, -2.81, -3.45]}}, "framework's_bonds": {"ideal": 48, "lost": 0, "new": 1}, "valence_edge": {"over_the_mean_potential_at_the_oxygen_cores_eV": 122.62, "elements'_shares": {"O": 0.95}}, "conduction_edge": {"over_the_mean_potential_at_the_oxygen_cores_eV": 124.5, "elements'_shares": {"Ce": 0.96}}}, "changes": {"from": "rutile TiO₂, stress-free", "1000 over the mean static permittivity": {"r²SCAN+rVV10": 12.7, "PBEsol": 13.5, "LDA": 12.3, "methods_agree_on_the_sign": "yes"}, "the permittivity between fields of ±1 MV/cm along the most polarisable axis": {"r²SCAN+rVV10": -231.9, "PBEsol": -343.6, "LDA": -204.5, "methods_agree_on_the_sign": "yes"}, "the gap, in eV": {"r²SCAN+rVV10": -0.33, "PBEsol": -0.21, "LDA": -0.17, "HSE06": -0.03, "dielectric-dependent hybrid": -0.06, "methods_agree_on_the_sign": "yes"}}, "r²SCAN+rVV10_structure": {"cell_A": [[4.758, 4.646, -0.05], [4.761, -4.65, -0.051], [-4.695, 0.001, -6.173]], "fractional_positions": {"Ti": "0.3892 0.9143 0.7579; 0.8635 0.3381 0.7391; 0.2703 0.2422 0.4868; 0.6691 0.1462 0.2671; 0.0266 0.9711 0.9941; 0.7457 0.7494 0.5216", "Ce": "0.0698 0.6135 0.2615; 0.4657 0.5680 0.9936", "O": "0.3694 0.1773 0.7313; 0.3402 0.5477 0.6768; 0.0717 0.8019 0.5656; 0.4601 0.7692 0.5210; 0.1140 0.2806 0.2302; 0.1298 0.9240 0.2401; 0.1534 0.4643 0.9762; 0.8675 0.0711 0.7650; 0.8804 0.6797 0.7560; 0.5536 0.2425 0.4827; 0.9488 0.2475 0.5006; 0.6679 0.4533 0.2785; 0.3156 0.9713 0.0025; 0.6883 0.9872 0.0054; 0.6768 0.8553 0.3001; 0.7627 0.4843 0.9461"}}, "notes_on_the_results": {"doubts": ["The rutile cell is partly rebuilt, since its framework has 1 bond that the ideal phase lacks.", "In r²SCAN+rVV10, PBEsol and the LDA the cell is polar, so its permittivity may be a frozen ferroelectric's, and far from that at room temperature."]}, "run_times": ["a search with the learned potential PET-MAD, 4 runs (24 atoms): 64 to 117 s each on 16 vCPUs (AMD EPYC, Intel Xeon).", "PBEsol relaxation in VASP, 9 runs (24 atoms): 116 to 537 s each on 16 vCPUs (AMD EPYC, Intel Xeon).", "PBEsol forces on displaced atoms in VASP, 15 runs (24 atoms): 1,347 to 3,558 s each on 16 vCPUs (AMD EPYC, Intel Xeon).", "r²SCAN+rVV10 relaxation in VASP, 5 runs (24 atoms): 359 to 1,938 s each on 16 vCPUs (AMD EPYC).", "PBEsol permittivity and Born charges by perturbation theory in VASP, 3 runs (24 atoms): 1,218 to 1,471 s each on 16 vCPUs (AMD EPYC, Intel Xeon).", "r²SCAN+rVV10 forces on displaced atoms in VASP, 14 runs (24 atoms): 775 to 1,816 s each on 16 vCPUs (AMD EPYC, Intel Xeon).", "r²SCAN+rVV10 relaxation under constant forces in VASP, 2 runs (24 atoms): 1,590 to 2,293 s each on 16 vCPUs (AMD EPYC, Intel Xeon).", "r²SCAN+rVV10 levels on a fine mesh in VASP (24 atoms): 1,049 s on 16 vCPUs (AMD EPYC).", "PBEsol relaxation under constant forces in VASP, 2 runs (24 atoms): 439 to 453 s each on 16 vCPUs (Intel Xeon).", "PBEsol levels on a fine mesh in VASP, 5 runs (24 atoms): 405 to 457 s each on 16 vCPUs (AMD EPYC, Intel Xeon).", "LDA relaxation in VASP, 4 runs (24 atoms): 162 to 910 s each on 16 vCPUs (AMD EPYC, Intel Xeon).", "LDA forces on displaced atoms in VASP, 5 runs (24 atoms): 322 to 1,819 s each on 16 vCPUs (AMD EPYC, Intel Xeon).", "LDA permittivity and Born charges by perturbation theory in VASP (24 atoms): 4,710 s on 16 vCPUs (Intel Xeon).", "LDA relaxation under constant forces in VASP, 2 runs (24 atoms): 484 to 564 s each on 16 vCPUs (AMD EPYC, Intel Xeon).", "LDA levels on a fine mesh in VASP (24 atoms): 459 s on 16 vCPUs (AMD EPYC).", "HSE06 single point in VASP, 4 runs (24 atoms): 458 to 972 s each on 32 vCPUs (AMD EPYC).", "dielectric-dependent hybrid single point in VASP (24 atoms): 600 s on 32 vCPUs (AMD EPYC)."]}